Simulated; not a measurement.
{"formula": "C24H18Cu2I2N4O3", "space_group": "C2", "property": "point defect", "of": {"defect": "Cl on O's site", "site": ["O", "4c", 0.0636, 0.0256, 0.3835]}, "method": {"name": "r²SCAN+rVV10 supercell at one k-point, searched from several starting structures in PBEsol, corrected for its size, and set against HSE06's band edges", "program": "VASP 6.6.1, with our DFT code for the band edges and the permittivity, and pydefect 0.10.1 for the correction"}, "notes": ["Charges from +1 to −1 were calculated, in a supercell of 159 atoms whose images lie 8.8 Å apart. There, at one mean-value k-point, away from Γ, VASP relaxed eleven defect structures with PBEsol, and then, with r²SCAN+rVV10, the best at each charge that the defect held. A relaxation stops, often at its first step in the second functional, once it is predicted to gain under 4 meV more in the first or 8 meV in the second, and that gain is counted. One that runs out of steps may have up to 50 meV left. The size correction (after Kumagai and Oba) uses a static permittivity of 3.8 to 5.5 by axis. Of two sites it is on the one that is lowest at a charge of +1, by 0.64 eV in PBEsol. Its other charges were started only there, and on another site its levels may differ.", "Only the nearest neighbours are listed, so longer bonds may be left out.", "The remaining notes are on the crystal's structure and ground state.", "r²SCAN binds monovalent Cu in halides too weakly against divalent Cu and the metal, by 0.3 to 0.5 eV for each Cu atom in our tests against measurement. So it makes the real CuCl, CuBr and CuI unstable, and halides with less Cu too stable.", "r²SCAN+rVV10 puts Cu's and Ag's filled d levels too high, so such a compound's gap is typically 0.6 to 1.1 eV too narrow, and can close."], "caution": "Some of these results are doubtful; see the notes after them.", "structure": {"cell": {"a": 31.136, "b": 4.059, "c": 8.848, "beta": 98.56}, "sites": [["N", "4c", 0.1059, 0, 0.6187], ["N", "4c", 0.1987, 0.5631, 0.237], ["H", "4c", 0.0077, 0.6583, 0.2894], ["H", "4c", 0.0391, 0.4168, 0.5349], ["H", "4c", 0.0604, 0.1053, 0.0832], ["H", "4c", 0.0897, 0.5744, 0.2151], ["H", "4c", 0.1089, 0.8744, 0.9093], ["H", "4c", 0.1327, 0.8896, 0.6755], ["H", "4c", 0.1492, 0.3613, 0.0828], ["H", "4c", 0.1878, 1.0008, 0.5515], ["H", "4c", 0.2428, 0.7831, 0.4039], ["Cu", "4c", 0.2442, 0.4677, 0.1034], ["C", "4c", 0.0174, 0.4808, 0.7519], ["C", "4c", 0.0237, 0.394, 0.9051], ["C", "4c", 0.044, 0.3507, 0.6544], ["C", "4c", 0.0565, 0.176, 0.9636], ["C", "4c", 0.0774, 0.1353, 0.7117], ["C", "4c", 0.0835, 0.0491, 0.8665], ["C", "4c", 0.0976, 0.9514, 0.465], ["C", "4c", 0.1234, 0.621, 0.2609], ["C", "4c", 0.1338, 0.8024, 0.3951], ["C", "4c", 0.1564, 0.5032, 0.1873], ["C", "4c", 0.1776, 0.8554, 0.4497], ["C", "4c", 0.2086, 0.7339, 0.3674], ["O", "2a", 0, 0.5618, 0], ["O", "4c", 0.0636, 0.0256, 0.3835], ["I", "4c", 0.2013, 0.484, 0.8271]], "relaxed_in": "r²SCAN+rVV10", "starting_structure": "a measured one from the Crystallography Open Database"}, "values": {"stable_charges": null, "transition_levels": null, "formation_energy_with_fermi_level_at_valence_band_top_eV": null, "formation_energy_with_fermi_level_in_mid_gap_eV": null}, "ground_state": {"method": "r²SCAN+rVV10", "program": "our DFT code", "energy_above_hull_meV_per_atom": 227, "magnetic_order": "none"}, "notes_on_the_results": {"notes": ["The band edges are HSE06's, by our DFT code, 2.4 eV apart. Aligned by the mean electrostatic potential, HSE06's valence-band top lies 0.61 eV below r²SCAN+rVV10's, and its conduction-band bottom 0.32 eV above r²SCAN+rVV10's, whose gap is 1.44 eV with the supercell's settings. These values leave out spin–orbit coupling, which narrows the ground state's gap by 0.04 eV. Unless it is said below, a deep level stays put while those edges move, so its depth changes by that edge's shift.", "The defect's levels aren't settled, since at a charge of −1 a run didn't finish or didn't settle.", "The study goes on without counting those runs of the defect, so none of the numbers below is settled. As the Fermi level rises through the gap, the defect's charge goes from +1 to 0, then −1. (+1/0) lies 0.69 eV above the valence-band top and 1.69 eV below the conduction-band bottom. (0/−1) lies 2.15 eV above the valence-band top and 0.23 eV below the conduction-band bottom. But one of the defect's orbitals is on the border between those that move with their band edge and those that don't, which leaves its donor level (between 1.69 and 2.38 eV below the conduction-band bottom) and its deepest level (between 0.00 and 0.69 eV from the nearer band edge) unsettled.", "At a charge of +1, it has 1 C at 1.69 Å, where O had 1 C at 1.23 Å, and lies 0.3 Å off the site. At a charge of 0, with one unpaired electron and 48% of the atoms' spin on one C and two N, it has 1 C at 1.71 Å, where O had 1 C at 1.23 Å, and lies 0.5 Å off the site. At a charge of −1, it has 1 C at 1.74 Å, where O had 1 C at 1.23 Å, and lies 0.5 Å off the site.", "Formation energy, not settled: 2.34 eV with the Fermi level in mid-gap (1.65 eV at the valence-band top and 2.11 eV at the conduction-band bottom), with chemical potentials, counted from the elements at 0 K, of −2.39 eV for Cl and −2.55 eV for O, in equilibrium with elemental C, solid NH₃·H₂O, solid (NH₄)₂CO₃·H₂O from OQMD, solid H₂O from the Materials Project and solid NH₄Cl from the Materials Project. By these energies the crystal can't form from H₂, I₂, N₂ and O₂ at 1000 K and 1 bar (−0.71 eV for H, −1.06 eV for I, −1.03 eV for N and −1.10 eV for O), so, of the growths that its competing phases allow, the one that needs the least of those gases is taken, whether or not it is the best. These energies put the crystal 227 meV per atom above its competing phases of other formulas, so it is taken as level with them, which narrows the chemical potentials' range or fixes them.", "At a charge of +1 the defect can capture an electron from the conduction-band bottom, which frees 1.69 eV. Its luminescence isn't settled, since its level (+1/0) turns on whether one of its orbitals moves with a band edge, which is in doubt, so these numbers are only for information. The atoms then move, by 3.4 amu^½ Å in mass-weighted distance, and give 0.27 eV to phonons, so the emission peaks at 1.42 eV. Of that relaxation, 0.06 eV is the correction for the cell's size, mostly for the ions' polarisation beyond it. The motion and its forces are only those within the cell. By the forces that set off that motion, the phonons' mean energy is 127 meV, and so the Huang–Rhys factor is 2.1. That makes the band 0.44 eV wide at half its height in the cold, and 0.44 eV at 300 K. The two states' parabolas cross 1.9 eV up, which is the classical barrier to capture without light. Any error in HSE06's gap passes into these energies.", "At a charge of −1 at least one starting structure didn't settle, or rearranged the whole cell, and is left out.", "The remaining notes are on the crystal's structure and ground state.", "Its volume ends 5% smaller than in the measured structure from which it began. The calculation leaves out thermal and zero-point expansion."], "on_the_method": {"known_error": "Twenty donors' levels were 0.15 eV from measured ones on average, but the seven deeper than 0.1 eV were 0.4 off and the worst 1.4; formation energies were 0.5 eV off for Schottky and Frenkel pairs, nearly all in halides, and a like calculation of neutral oxygen vacancies was 0.8 eV off."}}, "run_times": {"this_property": ["Our DFT code, r²SCAN single point, 2 runs (53 atoms): 20 s (36 k-points) and 31 s (80 k-points) on 16 vCPUs (AMD EPYC).", "Our DFT code, r²SCAN single point with band energies, 2 runs (53 atoms, 36 k-points): 21 s (bands at 10 k-points) and 31 s (bands at 50 k-points) on 16 vCPUs (AMD EPYC).", "Our DFT code, HSE06 single point with band energies (53 atoms, 49 k-points, bands at 1 k-point): 9.3 min on 32 vCPUs (Intel Xeon).", "Our DFT code, r²SCAN single point with band energies (53 atoms, 49 k-points, bands at 4 k-points): 17 s on 16 vCPUs (AMD EPYC).", "Our DFT code, r²SCAN DFPT Γ-point phonons, permittivity and Born charges with their ground state (53 atoms, 48 k-points, further k-points of its own for the field's response): 9.4 min on 16 vCPUs (AMD EPYC).", "pydefect, finite-size charge corrections, 9 runs: 2 to 4 s each on 4 vCPUs, summing to 29 s.", "Its runs, timed or not, include those on the perfect crystal, and any on an element, but not those behind its hull of competing phases."]}}